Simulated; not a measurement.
{"formula": "TiNi14Sn", "space_group": "P4/mmm", "property": "magnetic ground state among collinear orders", "method": {"name": "r²SCAN", "program": "dft", "known_error": "On metals of V to Ni other than oxides and halides in our tests, it told rightly whether a magnet has a net moment or is an antiferromagnet in 82 of 96, made strong magnets' net moments 14% too large on average, and gave moments to 13 of 22 that have no magnetic order. Its competing phases and elements may have used any of our builds. Put on one zero, their energies agreed within 0.13 meV per atom in nine of ten, but about one magnetic run in fifty ended in another state."}, "notes": ["The moments are spins alone, and a site's is that within a sphere whose radius is about 0.4 of its atom's shortest bond.", "A label such as Ni1 counts that element's sites, in the structure's order.", "The values with spin–orbit coupling rest on a further run, with no atom moved and the spins started along c. All the others leave it out.", "Moments that are too large can reverse the polarisation's sign, as they do in iron.", "In our tests r²SCAN made most magnetic metals' net moments too large, a few by over half. A weak moment can be several times too large, and even a large one may not be real."], "caution": "Some of these results are doubtful; see the notes after them.", "structure": {"cell": {"a": 5.043, "c": 7.1}, "sites": [["Ti", "1a", 0, 0, 0], ["Ni", "1b", 0, 0, 0.5], ["Ni", "1d", 0.5, 0.5, 0.5], ["Ni", "2e", 0, 0.5, 0.5], ["Ni", "2f", 0, 0.5, 0], ["Ni", "8r", 0.2461, 0.2461, 0.2625], ["Sn", "1c", 0.5, 0.5, 0]], "relaxed_in": "r²SCAN", "starting_structure": "a calculated one from the Alexandria database"}, "values": {"magnetic_order": "ferromagnetic", "kind_of_order_is_decided_in_this_method": false, "net_moment_μB_per_formula_unit": 6.99, "magnetisation_T": 0.45, "site_moments_μB": {"Ti": -0.21, "Ni1": 0.95, "Ni2": 0.87, "Ni3": 0.8, "Ni4": 0.14, "Ni5": 0.54}, "spin_polarisation_at_fermi_level_percent": -73, "with_spin_orbit": {"sizes_of_spin_moments_μB": {"Ti": 0.21, "Ni": {"from": 0.14, "to": 0.93}}, "net_spin_moment_μB_per_formula_unit": 6.8}, "without_it_on_the_same_k_points": {"sizes_of_spin_moments_μB": {"Ti": 0.21, "Ni": {"from": 0.14, "to": 0.94}}, "net_spin_moment_μB_per_formula_unit": 6.83}, "list_of_orders": [{"order": "spins opposed in all of the Ni5–Ni5 pairs at 3.73 Å", "energy_meV_per_magnetic_atom": -0.1}, {"order": "parallel spins", "energy_meV_per_magnetic_atom": 0}, {"order": "no moments", "energy_meV_per_magnetic_atom": 54}]}, "ground_state": {"method": "r²SCAN", "program": "dft", "energy_above_hull_meV_per_atom": 55}, "notes_on_the_results": {"notes": ["By their coarse meshes of k-points, the list's energies can be several meV off.", "The polarisation is averaged over about 0.1 eV, and is negative since it favours the minority spin.", "The magnetic order is undecided, since the lowest states are too close to rank with confidence. One of them has opposed spins and no net moment, and the values are for another.", "This is the lowest state found from 11 collinear starts. The list's distances and energies, per magnetic atom, are from rougher runs with fewer k-points, on the structure relaxed from parallel spins. With the two compared states relaxed and with the full k-points, the best other state lies 0.2 meV per magnetic atom higher. The atoms that count as magnetic here are 6/7 of the Ni."]}}